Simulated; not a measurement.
{"material": "amorphous SiO₂/largely crystalline HfO₂ with an oxide layer of 75% Pm and 25% Sn", "family": "dipole layers between amorphous silica and largely crystalline hafnia", "design": {"dopant": "Sn", "codopant": "Pm", "share": 75}, "added_cations_1e14_per_cm2": {"Pm": 5.44, "Sn": 1.81}, "method": "Learned potentials made this structure. NEP89 quenched the two films, and PET-MAD relaxed them, and then, with every mass set to 25 u, melted the middle of the stack at 5000 K, held it at 3200 K for 4.5 ps, cooled it to 1400 K in 9 ps and then to 100 K, and relaxed it. r²SCAN in our DFT code at 500 eV (PAW, Γ point, dipole correction) then relaxed it for up to 12 steps, towards 0.12 eV/Å. Atoms tagged 0 stayed where the potentials put them, and those tagged 2 moved as one body. The undoped stacks' and crystalline oxides' values were calculated beforehand in our DFT code, with the same PAW files. A threshold shift is the vacuum step of a blank, which is the same stack with a layer of HfO₂, less this stack's. The learned potential is poor for open 4f shells, so it melted La in place of Pm, and only the DFT relaxation tells the two apart. There Pm is trivalent, with its 4f electrons held in the core, so their levels are left out of the gap.", "check_against_measurements": "This method missed its check: for six elements, differences between mean shifts were 0.32 V off, where 0.25 was allowed and predicting no change gives 0.44. That supports a large change's direction, and not its size. The other quantities are unchecked. No measured shift was compared for Pm. No measured shift was compared for Sn.", "limits": "There is no silicon channel, gate metal or fixed charge, and the layer was put at the interface by hand. The potentials have no explicit long-range electrostatics. PET-MAD's energies favour large dipoles more than r²SCAN's do, so it probably exaggerates differences between layers. The slab's free faces can set its gap. The melt's height is fixed by an assumed volume for each oxide, which the added thickness mostly repeats.", "note": "This is one small glass. Its step scatters from glass to glass by 0.6 to 1.2 V, depending on the layer, so only the mean of many is a prediction. A state's shares are as our DFT code divides it among the atoms, and another division would give other shares.", "caution": "Some of these results are doubtful; see the notes after them.", "zero_of_the_shifts": "The blank only adds HfO₂ to HfO₂, which should shift nothing, yet its vacuum step lies 0.26 ± 0.05 V from that of the stack with no layer, for an unknown cause. So the zero of these shifts is unsure by about that much, and those from the blank were mostly more negative than the measured ones.", "threshold_shift_of_all_cells_V": {"mean": -0.425, "standard_error": 0.08, "cells": 123, "mean_from_the_stack_with_no_layer": -0.168}, "r2SCAN": {"vacuum_step_hafnia_less_silica_eV": -2.283, "slab_gap_eV": 3.728, "highest_filled_state_shares": {"O": 0.95, "Si": 0.02, "Hf": 0.0, "Pm": 0.02, "Sn": 0.0}, "lowest_empty_state_shares": {"O": 0.39, "Si": 0.0, "Hf": 0.6, "Pm": 0.0, "Sn": 0.0}, "threshold_shift_V": 1.256, "largest_force_left_eV_per_angstrom": 0.107, "dopants": {"Pm": {"effective_coordination_number": 4.97, "oxygen_bond_angstrom": 2.345, "share_of_its_oxygens_on_Si": 0.42, "share_of_its_oxygens_on_Hf": 0.42}, "Sn": {"effective_coordination_number": 4.89, "oxygen_bond_angstrom": 2.028, "share_of_its_oxygens_on_Si": 0.36, "share_of_its_oxygens_on_Hf": 0.36}}, "Si_O_Si_bridges": 43, "oxygens_on_one_Si": 10, "O_O_bonds": 0}, "structure_from_the_learned_potentials": {"cell_angstrom": [10.5, 10.5, 29.0], "elements": "O Si O Si O O O O O O Si O Si O O O O Si O Si O O O Si O O Si O O O O Si Si Si O O Si O Si O O O O O O O Si Si Si O Si O Si Si O Si O O O O Si O Si Si O O O O O O Si O O Hf O O O O O O O Hf O O Hf O O Hf Hf Hf Hf O O O O O Hf O O O O O Hf O Hf Hf Hf O Hf O Hf Hf O O O Hf O Hf Hf O O O O Hf O O O O O O Hf O O Hf O O Hf O O Hf Hf O O O O Pm O O Pm O Pm O O O Pm O O O Sn O Sn Pm O Pm O", "tags": "100011000101101101011011100110011111000111001110001001111000010000000100112112122211122211122211212112212121122112112112212212222112221121122211111111111111111111111", "positions_angstrom": [[1.572, 3.555, 9.791], [8.499, 0.38, 6.24], [6.005, 5.307, 7.832], [9.253, 5.872, 6.775], [6.985, 1.342, 12.153], [6.771, 3.816, 9.902], [2.183, 1.842, 8.021], [8.112, 10.235, 7.683], [0.698, 2.908, 6.101], [6.134, 9.016, 9.103], [9.8, 2.844, 6.948], [9.108, 5.104, 10.055], [1.046, 2.159, 9.126], [5.594, 0.103, 7.214], [2.66, 9.346, 14.199], [9.128, 0.105, 11.121], [1.512, 9.627, 7.69], [6.189, 8.081, 10.429], [10.091, 1.973, 8.284], [8.885, 6.683, 9.651], [2.613, 5.905, 10.207], [7.318, 10.379, 5.228], [6.916, 0.95, 9.591], [2.925, 4.318, 10.368], [6.677, 8.886, 11.709], [7.854, 5.862, 5.943], [1.434, 7.113, 5.926], [0.886, 9.84, 12.226], [2.724, 8.453, 9.656], [1.994, 0.681, 5.66], [9.397, 4.352, 7.314], [1.638, 8.69, 13.115], [0.145, 0.603, 11.575], [9.908, 2.289, 14.119], [3.257, 2.954, 14.534], [4.78, 7.318, 10.736], [5.011, 2.874, 6.025], [5.503, 6.865, 5.725], [4.252, 7.87, 5.733], [7.317, 6.922, 10.124], [2.469, 7.655, 12.16], [0.993, 1.077, 10.313], [9.069, 6.907, 8.039], [4.816, 9.271, 5.017], [9.801, 7.602, 10.557], [3.164, 4.027, 11.946], [7.22, 0.942, 13.76], [2.5, 8.381, 8.081], [2.096, 2.129, 6.416], [8.59, 2.023, 6.218], [3.163, 7.323, 10.726], [5.71, 4.23, 5.444], [5.738, 3.947, 8.709], [8.132, 4.049, 10.766], [8.781, 2.562, 10.672], [7.921, 1.192, 10.832], [8.114, 4.762, 16.33], [1.685, 7.072, 7.545], [0.053, 6.23, 5.807], [9.991, 10.393, 5.934], [1.025, 9.971, 6.16], [4.271, 3.982, 9.48], [6.66, 10.376, 8.396], [6.28, 5.552, 6.231], [3.852, 8.416, 7.2], [5.303, 1.534, 5.143], [3.381, 3.003, 5.991], [5.571, 2.79, 7.57], [1.128, 8.597, 5.331], [10.479, 1.777, 12.679], [5.718, 0.02, 5.591], [2.946, 6.941, 5.24], [3.008, 10.472, 18.333], [8.17, 9.243, 18.544], [6.442, 9.205, 22.163], [8.215, 0.386, 20.223], [6.048, 4.714, 14.501], [6.439, 3.958, 22.164], [7.689, 4.397, 12.275], [8.192, 3.632, 23.975], [8.192, 8.883, 23.976], [4.69, 5.072, 22.458], [9.995, 8.129, 18.357], [1.251, 7.819, 20.14], [10.088, 1.354, 19.79], [9.94, 9.206, 22.16], [1.198, 1.19, 23.923], [8.19, 10.321, 22.45], [1.068, 4.134, 18.396], [3.066, 1.405, 19.778], [8.162, 4.335, 18.233], [9.944, 1.231, 21.969], [4.692, 1.19, 23.922], [2.938, 3.959, 22.165], [1.387, 3.62, 16.539], [2.969, 5.06, 18.471], [4.692, 10.32, 22.451], [4.697, 0.039, 20.288], [1.189, 3.63, 23.983], [5.798, 1.26, 14.377], [6.387, 10.482, 18.374], [6.441, 6.482, 21.973], [2.94, 7.736, 23.555], [8.128, 5.314, 20.171], [2.94, 2.483, 23.55], [4.766, 3.968, 18.77], [9.941, 2.485, 23.551], [4.63, 7.806, 20.008], [1.221, 9.224, 18.651], [1.186, 8.883, 23.977], [1.191, 5.07, 22.457], [9.966, 6.729, 19.858], [9.99, 0.092, 18.248], [2.943, 1.236, 21.963], [1.36, 2.52, 19.617], [2.91, 6.594, 19.833], [4.687, 3.63, 23.978], [6.425, 6.685, 19.878], [4.716, 9.178, 18.501], [9.944, 3.955, 22.164], [8.184, 1.193, 23.92], [1.146, 5.313, 20.302], [1.197, 6.442, 23.927], [1.19, 10.322, 22.45], [8.182, 7.892, 20.11], [2.945, 6.486, 21.97], [2.939, 9.21, 22.168], [9.94, 6.482, 21.973], [8.193, 6.442, 23.928], [6.229, 5.425, 18.197], [6.333, 1.317, 19.86], [6.439, 1.232, 21.964], [4.692, 8.879, 23.976], [6.442, 7.734, 23.555], [4.685, 2.606, 20.271], [3.622, 2.477, 18.007], [9.941, 7.738, 23.552], [4.733, 5.308, 20.347], [6.465, 7.978, 18.315], [6.439, 2.484, 23.548], [8.193, 5.072, 22.455], [4.691, 6.439, 23.932], [2.849, 7.884, 18.148], [6.683, 2.92, 18.678], [0.168, 1.386, 15.211], [5.112, 3.178, 13.135], [1.226, 0.075, 20.279], [10.023, 3.933, 14.149], [9.862, 9.584, 15.519], [8.257, 2.196, 14.268], [1.914, 4.733, 14.299], [2.944, 6.401, 15.303], [9.533, 2.931, 18.715], [0.391, 8.002, 13.904], [6.588, 6.98, 16.074], [8.137, 10.131, 13.93], [1.427, 9.401, 16.569], [8.113, 6.702, 14.257], [2.91, 8.228, 15.904], [9.999, 5.439, 18.278], [8.047, 4.695, 14.28], [8.679, 8.172, 12.449], [4.747, 8.714, 16.456], [2.523, 1.567, 16.078], [8.078, 8.804, 16.591]]}, "structure_after_r2SCAN": {"cell_angstrom": [10.5, 10.5, 29.0], "elements": "O Si O Si O O O O O O Si O Si O O O O Si O Si O O O Si O O Si O O O O Si Si Si O O Si O Si O O O O O O O Si Si Si O Si O Si Si O Si O O O O Si O Si Si O O O O O O Si O O Hf O O O O O O O Hf O O Hf O O Hf Hf Hf Hf O O O O O Hf O O O O O Hf O Hf Hf Hf O Hf O Hf Hf O O O Hf O Hf Hf O O O O Hf O O O O O O Hf O O Hf O O Hf O O Hf Hf O O O O Pm O O Pm O Pm O O O Pm O O O Sn O Sn Pm O Pm O", "tags": "100011000101101101011011100110011111000111001110001001111000010000000100112112122211122211122211212112212121122112112112212212222112221121122211111111111111111111111", "positions_angstrom": [[1.62, 3.492, 9.875], [8.499, 0.38, 6.24], [6.005, 5.307, 7.832], [9.253, 5.872, 6.775], [7.11, 1.323, 12.162], [6.835, 3.784, 9.838], [2.183, 1.842, 8.021], [8.112, 10.235, 7.683], [0.698, 2.908, 6.101], [6.153, 9.02, 9.13], [9.8, 2.844, 6.948], [9.157, 5.088, 10.04], [1.055, 2.151, 9.117], [5.594, 0.103, 7.214], [2.849, 9.275, 14.054], [9.189, 0.043, 11.083], [1.512, 9.627, 7.69], [6.241, 8.066, 10.446], [10.091, 1.973, 8.284], [8.9, 6.672, 9.654], [2.682, 5.84, 10.211], [7.318, 10.379, 5.228], [6.938, 0.933, 9.605], [2.986, 4.26, 10.415], [6.764, 8.842, 11.733], [7.854, 5.862, 5.943], [1.434, 7.113, 5.926], [1.044, 9.808, 12.104], [2.748, 8.407, 9.653], [1.994, 0.681, 5.66], [9.397, 4.352, 7.314], [1.728, 8.669, 13.035], [0.226, 0.522, 11.474], [10.13, 2.231, 14.008], [3.495, 2.747, 14.424], [4.821, 7.316, 10.763], [5.011, 2.874, 6.025], [5.503, 6.865, 5.725], [4.252, 7.87, 5.733], [7.326, 6.882, 10.096], [2.486, 7.561, 12.129], [1.045, 0.979, 10.201], [9.069, 6.907, 8.039], [4.816, 9.271, 5.017], [9.801, 7.585, 10.582], [3.294, 3.986, 11.993], [7.438, 0.938, 13.754], [2.5, 8.381, 8.081], [2.096, 2.129, 6.416], [8.59, 2.023, 6.218], [3.21, 7.271, 10.705], [5.71, 4.23, 5.444], [5.738, 3.947, 8.709], [8.192, 3.992, 10.69], [8.855, 2.513, 10.606], [7.994, 1.15, 10.802], [8.427, 4.723, 16.154], [1.685, 7.072, 7.545], [0.053, 6.23, 5.807], [9.991, 10.393, 5.934], [1.025, 9.971, 6.16], [4.311, 3.93, 9.515], [6.66, 10.376, 8.396], [6.28, 5.552, 6.231], [3.852, 8.416, 7.2], [5.303, 1.534, 5.143], [3.381, 3.003, 5.991], [5.571, 2.79, 7.57], [1.128, 8.597, 5.331], [10.612, 1.721, 12.553], [5.718, 0.02, 5.591], [2.946, 6.941, 5.24], [3.309, 10.263, 18.078], [8.432, 9.008, 18.324], [6.735, 8.983, 21.924], [8.501, 0.154, 19.984], [6.262, 4.634, 14.504], [6.732, 3.736, 21.926], [7.727, 4.261, 12.214], [8.485, 3.41, 23.736], [8.485, 8.661, 23.737], [4.983, 4.85, 22.219], [10.274, 7.938, 18.174], [1.547, 7.594, 19.925], [10.369, 1.132, 19.538], [10.233, 8.984, 21.921], [1.491, 0.968, 23.684], [8.483, 10.099, 22.211], [1.344, 3.922, 18.202], [3.363, 1.182, 19.529], [8.449, 4.138, 18.017], [10.237, 1.009, 21.73], [4.985, 0.968, 23.683], [3.231, 3.737, 21.926], [1.639, 3.406, 16.353], [3.255, 4.839, 18.253], [4.985, 10.098, 22.212], [4.988, -0.187, 20.048], [1.482, 3.408, 23.744], [6.05, 1.268, 14.432], [6.655, 10.272, 18.125], [6.734, 6.26, 21.734], [3.233, 7.514, 23.316], [8.407, 5.082, 19.942], [3.233, 2.261, 23.311], [5.058, 3.744, 18.521], [10.234, 2.263, 23.312], [4.901, 7.588, 19.767], [1.501, 9.003, 18.43], [1.479, 8.661, 23.738], [1.484, 4.848, 22.218], [10.253, 6.522, 19.636], [10.263, -0.096, 17.973], [3.236, 1.014, 21.724], [1.644, 2.278, 19.372], [3.196, 6.377, 19.594], [4.98, 3.408, 23.74], [6.696, 6.457, 19.642], [4.998, 8.949, 18.247], [10.237, 3.733, 21.925], [8.477, 0.971, 23.681], [1.439, 5.087, 20.085], [1.49, 6.22, 23.688], [1.482, 10.1, 22.211], [8.45, 7.654, 19.89], [3.238, 6.264, 21.732], [3.232, 8.988, 21.929], [10.233, 6.26, 21.734], [8.486, 6.22, 23.689], [6.507, 5.216, 17.957], [6.622, 1.095, 19.609], [6.732, 1.01, 21.725], [4.985, 8.658, 23.737], [6.735, 7.512, 23.316], [4.972, 2.383, 20.024], [3.893, 2.261, 17.767], [10.234, 7.516, 23.313], [5.031, 5.077, 20.112], [6.738, 7.763, 18.096], [6.732, 2.263, 23.309], [8.486, 4.85, 22.216], [4.984, 6.217, 23.693], [3.107, 7.673, 17.917], [6.983, 2.707, 18.453], [0.406, 1.302, 15.073], [5.316, 3.101, 13.173], [1.504, -0.148, 20.039], [10.294, 3.873, 14.007], [10.098, 9.59, 15.451], [8.487, 2.206, 14.217], [2.11, 4.472, 14.176], [2.962, 6.245, 15.075], [9.817, 2.726, 18.498], [0.43, 8.129, 13.857], [6.863, 6.789, 15.889], [8.4, 10.153, 13.893], [1.673, 9.238, 16.378], [8.264, 6.599, 14.04], [3.127, 8.051, 15.669], [10.296, 5.24, 18.071], [8.26, 4.592, 14.132], [8.766, 8.203, 12.444], [5.004, 8.399, 16.215], [2.715, 1.402, 15.923], [8.366, 8.576, 16.392]]}, "notes_on_the_results": {"known_limit": "Where our DFT code holds a lanthanide's 4f shell in the core, it uses pslibrary's PAW files with an added f projector. That projector was set by agreement with VASP, so a repeat in VASP isn't wholly independent. "}, "run_times": ["melt and quench of 2 cells with the learned potential PET-MAD, 64 runs (165 atoms): 2,199 to 6,314 s each on 4 vCPUs (AMD EPYC, Intel Xeon).", "r²SCAN relaxation in our DFT code, 126 runs (165 atoms): 157 to 1,215 s each on 16 vCPUs (AMD EPYC, Intel Xeon).", "HSE06 single point in our DFT code, 4 runs (165 atoms): 413 to 1,012 s each on 16 vCPUs (AMD EPYC, Intel Xeon)."]}